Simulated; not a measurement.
{"formula": "Mg4B6O12S", "space_group": "I-43m", "property": "Pockels effect", "method": {"name": "r²SCAN perturbation theory for χ⁽²⁾, the Raman tensors, the Born charges and the vibrations at Γ, in a clamped cell at 0 K and at low optical frequency", "program": "The DFT code, with our own scripts for combining those by Veithen, Gonze and Ghosez's formula", "known_error": "In our tests on ten bulk crystals with gaps over 1.5 eV in r²SCAN, a main entry was typically 16% from the measured one and 0.6 to 1.3 times it, but three or four times off against films of AlN and GaN, and other entries were rougher."}, "notes": ["r is in Voigt's notation, with x, y and z along a, b and c. Symmetry gives the entries that aren't listed, and all change sign in the inverted crystal.", "Each largest value is over all polarisations of the light and directions of the field. The field's sense, which isn't given, is the one that makes r positive, and its parts' signs follow that.", "A field E changes the refractive index n by −n³rE/2.", "A direction in square brackets is a lattice vector's.", "The remaining notes are on the crystal's structure and ground state.", "The gap in r²SCAN is typically 20 to 30% too narrow, by our tests."], "values": {"largest_r_pm_per_V": 0.04, "largest_n3r_pm_per_V": 0.18, "largest_n3r_over_the_permittivity_along_the_field_pm_per_V": 0.02, "of_the_largest_r": {"light_polarised": "along [111]", "field": "along [111]", "electrons_part_pm_per_V": 0.54, "ions_part_pm_per_V": -0.5, "clamped_permittivity_along_the_field": 7.7, "vibrations_that_give_most": [{"frequency_cm-1": 160, "part_pm_per_V": -0.49, "kinetic_energy": "67% on O and 25% on Mg"}, {"frequency_cm-1": 375, "part_pm_per_V": 0.2, "kinetic_energy": "52% on Mg and 39% on S"}]}, "r_pm_per_V": {"r41": -0.03}, "electrons_parts_pm_per_V": {"r41": -0.46}, "ions_parts_pm_per_V": {"r41": 0.43}, "refractive_index": 1.686}, "structure": {"cell": {"a": 7.682}, "sites": [["Mg", "8c", 0.1803, 0.1803, 0.1803], ["B", "12d", 0.25, 0.5, 0], ["O", "24g", 0.1451, 0.1451, 0.4303], ["S", "2a", 0, 0, 0]], "relaxed_in": "r²SCAN", "starting_structure": "a guess, made by putting other elements into another crystal's structure, and relaxing or resizing it with learned potentials"}, "ground_state": {"method": "r²SCAN", "program": "dft", "energy_above_hull_meV_per_atom": 0, "magnetic_order": "none"}, "notes_on_the_results": {"notes": ["The electrons' response keeps r²SCAN's own gap, which is about 6.4 eV on its k-mesh, though a mesh can miss the band edges. The cell is clamped, as above its acoustic resonances, so the part that a piezoelectric strain adds is left out.", "The product n³r is largest for about the same light and field as r.", "The ratio of n³r to the clamped permittivity along the field is largest for about the same light and field as r."]}, "run_times": {"this_property": ["r²SCAN DFPT Raman tensors and χ⁽²⁾ with their ground state (23 atoms, 3×3×3 k-mesh, further k-points of its own for the field's response): 22 s on 16 vCPUs (AMD EPYC).", "r²SCAN DFPT Γ-point phonons, permittivity and Born charges with their ground state (23 atoms, 4×4×4 k-mesh, further k-points of its own for the field's response): 24 s on 16 vCPUs (AMD EPYC).", "Together these used 12 vCPU-minutes."]}}